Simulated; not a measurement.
{"material": "ZrRh₃ on InAlP₂(001)", "family": "metallic compounds on III–V and II–VI semiconductors", "design": {"semiconductor": "InAlP2", "face": "(001)", "contact": "ZrRh3"}, "name": "ZrRh₃ on InAlP₂(001)", "semiconductor": "InAlP2", "semiconductor_face": "(001)", "contact": "ZrRh3", "contact_structure": "relaxed from COD 1539035", "contact_space_group": "Pm-3m", "spin": "none, so any magnetic order is left out", "terminating_element": null, "segregated_element": null, "method": "Periodic cells of alternating semiconductor and contact, each with two interfaces and its own orientation of the contact, which takes the strain. The learned potential PET-MAD chose each cell's endings and arrangement. Our DFT code then relaxed all but the semiconductor's middle in r²SCAN (PAW, 480 eV). A barrier joins r²SCAN's Fermi level to the bulk's HSE06 band edges through the electrostatic potential in that middle, with spin–orbit coupling in the valence edge. It and the interface energy are means of the cell's two interfaces. The interface energy is against the bulk semiconductor and the strained contact, whose strain energy is the learned potential's, at the chemical potentials given, which are in the middle of any range that is left free, and against the pure element for any added atoms. That with no reservoir has each cell at the potentials that favour it least, of those that the two crystals allow with the difference between the two mixed elements held as given. A relaxation has settled once its forces are under 0.12 eV/Å and the next step promises under 0.03 eV, or once they are under 0.35 eV/Å and two steps have gained under 0.03 eV.", "check_against_measurements": {"summary": "This method failed its comparison with measurements on such contacts. Against 47 published barriers of cleanly laid contacts on III–V crystals, nearly all pure metals and two on an antimony-covered face, it was 0.30 eV off (root mean square), and 0.19 eV too low on average. The difference between two contacts on one crystal was 0.22 eV off, which is worse than the 0.17 eV of predicting none, though the difference between two semiconductors under one metal did beat that. These compounds, the ordered alloys and interface energies are unchecked. So these values are this method's, and aren't known to be a real contact's.", "properties": {}}, "notes": ["every interface is clean and at 0 K; the search lets the outer 3 to 4 Å of each crystal mix, which for a reactive metal can take up most or all of the contact, as that may be only 11 Å thick", "the search is short and can miss the lowest arrangement, and the barriers have no image lowering or band bending", "the k-mesh is shifted to leave out the zone's centre, so states at a band's very edge aren't sampled; a negative barrier means that the Fermi level lies in the band, and its size is rough", "VASP supplied the band edges' small steps from the k-mesh to the true extrema, and the spin–orbit shift", "the two mixed elements' chemical potentials differ as the energies of formation of InP and AlP do, or as nearly as the contact allows", "InAlP₂ is an ordered crystal, which stands for the alloy with equal parts"], "caution": "Some of these results are doubtful; see the notes after them.", "electron_barrier_eV": 0.99, "hole_barrier_eV": 1.25, "hse06_band_gap_eV": 2.23, "interface_energy_J_per_m2": -0.19, "interface_energy_with_no_reservoir_J_per_m2": 0.25, "values_are": "means over the cells", "cells_without_a_result": 0, "barrier_standard_error_eV": 0.19, "barrier_standard_error_is": "from the difference between a cell's two interfaces", "chemical_potentials_against_the_elements_eV": {"In": -0.36, "Al": -1.1, "P": -0.36, "Zr": -1.49, "Rh": -0.5}, "cells": [{"contact_face": "(100)", "contact_strains_percent": [2.1, 2.1], "area_angstrom2": 80.5, "formula": "Al20In21P45Rh52Zr16", "electron_barrier_eV": 0.96, "hole_barrier_eV": 1.27, "interface_energy_J_per_m2": -0.4, "rough_electron_barriers_at_the_semiconductors_upper_and_lower_faces_from_the_field_in_its_middle_eV": [0.48, 1.45], "k_mesh": [4, 4, 1], "largest_force_eV_per_angstrom": 0.081, "relaxation_settled": true, "thickest_mixed_layer_angstrom": 2.7, "contact_atoms": 68, "contact_atoms_over_3.6_angstrom_from_the_semiconductors": 30, "structure_from_the_learned_potential": {"lattice_angstrom": [[4.012, 8.024, 0.0], [-8.024, 4.012, 0.0], [2.623, -0.573, 36.62]], "species": ["Rh", "Zr", "Rh", "Zr", "Zr", "Rh", "Rh", "Zr", "Zr", "Rh", "P", "Rh", "P", "Rh", "Rh", "Rh", "P", "Rh", "P", "Rh", "Rh", "Rh", "Rh", "P", "In", "In", "In", "In", "In", "P", "P", "P", "P", "P", "Al", "Al", "Al", "Al", "Al", "P", "P", "P", "P", "P", "In", "In", "In", "In", "In", "P", "P", "P", "P", "P", "Al", "Al", "Al", "Al", "Al", "P", "P", "P", "P", "P", "In", "In", "In", "In", "In", "P", "P", "P", "P", "P", "Al", "Al", "Al", "Al", "Al", "P", "P", "P", "P", "P", "In", "In", "In", "In", "In", "P", "P", "P", "P", "P", "Zr", "In", "Al", "Al", "Al", "Al", "P", "Al", "Rh", "Rh", "Rh", "Rh", "Rh", "Rh", "Rh", "Rh", "P", "P", "P", "P", "Rh", "Zr", "Rh", "Zr", "Zr", "Rh", "Rh", "Zr", "Zr", "Rh", "Rh", "Rh", "Rh", "Rh", "Rh", "Rh", "Rh", "Rh", "Rh", "Rh", "Zr", "Zr", "Zr", "Zr", "Zr", "Rh", "Rh", "Rh", "Rh", "Rh", "Rh", "Rh", "Rh", "Rh", "Rh", "Rh", "Rh", "Rh", "Rh", "Rh"], "cartesian_positions_angstrom": [[-6.718, 4.4, -14.445], [-6.331, 7.264, -14.427], [-3.471, 6.827, -14.424], [-1.484, 0.786, -14.423], [-3.912, 4.007, -14.424], [-1.089, 3.656, -14.409], [-0.291, 9.214, -14.405], [-3.129, 9.62, -14.396], [-0.57, 6.432, -14.323], [2.155, 6.034, -14.186], [-4.129, 7.502, -12.397], [0.076, 2.017, -12.354], [-7.374, 3.847, -12.348], [-5.246, 5.539, -12.319], [-2.398, 5.31, -12.316], [-2.609, 2.506, -12.316], [0.269, 8.515, -12.326], [-1.416, 10.727, -12.293], [-0.471, 4.257, -12.276], [-1.878, 8.011, -12.078], [1.725, 4.258, -11.852], [-4.03, 9.748, -11.842], [2.317, 7.857, -11.829], [-3.926, 4.026, -11.203], [-2.008, 6.376, -9.884], [-6.08, 6.444, -9.884], [-1.984, 9.648, -9.863], [1.965, 6.06, -9.868], [-1.943, 1.602, -9.837], [-4.036, 6.092, -8.322], [0.024, 9.977, -8.301], [-3.999, 10.018, -8.283], [-0.036, 6.034, -8.275], [0.014, 2.01, -8.266], [-4.013, 4.031, -7.082], [-3.954, 12.024, -6.993], [-0.043, 4.02, -6.988], [-4.027, 8.037, -6.964], [0.014, 8.024, -6.951], [-5.974, 4.011, -5.7], [1.974, 4.016, -5.689], [2.045, 8.019, -5.693], [-2.043, 4.014, -5.706], [-2.007, 8.023, -5.673], [-2.006, 10.03, -4.14], [-6.018, 6.018, -4.14], [2.006, 6.018, -4.14], [-2.006, 2.006, -4.14], [-2.006, 6.018, -4.14], [0.0, 10.03, -2.588], [-4.012, 6.018, -2.588], [-4.012, 10.03, -2.588], [0.0, 2.006, -2.588], [0.0, 6.018, -2.588], [-4.012, 4.012, -1.294], [-4.012, 8.024, -1.294], [0.0, 0.0, -1.294], [0.0, 4.012, -1.294], [0.0, 8.024, -1.294], [-6.018, 4.012, 0.0], [2.006, 4.012, 0.0], [2.006, 8.024, 0.0], [-2.006, 4.012, 0.0], [-2.006, 8.024, 0.0], [-2.006, 10.03, 1.552], [-6.018, 6.018, 1.552], [2.006, 6.018, 1.552], [-2.006, 2.006, 1.552], [-2.006, 6.018, 1.552], [0.0, 10.03, 3.104], [-4.012, 6.018, 3.104], [-4.012, 10.03, 3.104], [0.0, 2.006, 3.104], [0.0, 6.018, 3.104], [-4.012, 4.012, 4.398], [-4.012, 8.024, 4.398], [0.0, 0.0, 4.398], [0.0, 4.012, 4.398], [0.0, 8.024, 4.398], [-5.999, 4.017, 5.743], [1.99, 3.984, 5.714], [2.006, 8.024, 5.713], [-2.021, 3.976, 5.721], [-1.996, 8.07, 5.642], [-2.001, 6.069, 7.134], [2.036, 5.99, 7.233], [-1.955, 10.004, 7.274], [-6.136, 6.013, 7.317], [-2.005, 1.997, 7.315], [-4.013, 6.39, 8.628], [-0.063, 5.781, 8.766], [-3.931, 10.094, 8.898], [-0.004, 9.561, 8.977], [-0.041, 1.824, 9.027], [2.142, 7.892, 9.94], [-3.773, 4.304, 9.98], [-0.753, 7.475, 10.25], [-0.534, 3.918, 10.267], [-3.723, 8.114, 10.294], [-7.044, 3.785, 10.395], [1.933, 5.793, 11.365], [-0.215, 9.87, 11.515], [0.146, 1.83, 11.536], [-2.322, 3.53, 12.014], [-5.368, 4.054, 12.1], [-2.089, 7.972, 12.162], [0.644, 7.57, 12.376], [3.43, 7.211, 12.46], [-4.808, 8.304, 12.479], [0.374, 4.584, 12.487], [-1.635, 5.695, 12.499], [-1.879, 1.306, 12.533], [-5.848, 6.332, 12.534], [-2.583, 10.184, 12.586], [-4.033, 3.815, 14.511], [-3.665, 6.558, 14.53], [-0.877, 6.281, 14.544], [-6.835, 4.302, 14.583], [1.913, 5.87, 14.595], [-6.464, 7.06, 14.6], [-3.271, 9.459, 14.585], [-1.276, 3.426, 14.607], [-0.471, 9.098, 14.633], [2.328, 8.655, 14.651], [-4.453, 11.046, 16.467], [-2.867, 2.248, 16.498], [-5.257, 5.442, 16.465], [0.322, 4.677, 16.475], [-2.078, 7.848, 16.426], [-1.665, 10.686, 16.465], [-0.05, 1.838, 16.467], [-2.467, 5.047, 16.464], [-4.878, 8.227, 16.45], [0.727, 7.471, 16.494], [-6.89, 4.243, 18.403], [-1.255, 3.455, 18.414], [-3.672, 6.665, 18.398], [1.949, 5.847, 18.398], [-0.473, 9.055, 18.406], [-3.268, 9.45, 18.387], [2.349, 8.645, 18.408], [-4.081, 3.856, 18.412], [-6.473, 7.047, 18.398], [-0.865, 6.271, 18.411], [-4.472, 11.041, 20.344], [-2.892, 2.248, 20.309], [-5.285, 5.463, 20.327], [0.382, 4.646, 20.332], [-2.075, 7.875, 20.334], [-1.687, 10.652, 20.327], [-0.081, 1.824, 20.318], [-2.452, 5.072, 20.314], [-4.863, 8.282, 20.344], [0.759, 7.433, 20.358]]}, "structure_relaxed_in_r2scan": {"lattice_angstrom": [[4.012, 8.024, 0.0], [-8.024, 4.012, 0.0], [2.658, -0.568, 36.63]], "species": ["Rh", "Zr", "Rh", "Zr", "Zr", "Rh", "Rh", "Zr", "Zr", "Rh", "P", "Rh", "P", "Rh", "Rh", "Rh", "P", "Rh", "P", "Rh", "Rh", "Rh", "Rh", "P", "In", "In", "In", "In", "In", "P", "P", "P", "P", "P", "Al", "Al", "Al", "Al", "Al", "P", "P", "P", "P", "P", "In", "In", "In", "In", "In", "P", "P", "P", "P", "P", "Al", "Al", "Al", "Al", "Al", "P", "P", "P", "P", "P", "In", "In", "In", "In", "In", "P", "P", "P", "P", "P", "Al", "Al", "Al", "Al", "Al", "P", "P", "P", "P", "P", "In", "In", "In", "In", "In", "P", "P", "P", "P", "P", "Zr", "In", "Al", "Al", "Al", "Al", "P", "Al", "Rh", "Rh", "Rh", "Rh", "Rh", "Rh", "Rh", "Rh", "P", "P", "P", "P", "Rh", "Zr", "Rh", "Zr", "Zr", "Rh", "Rh", "Zr", "Zr", "Rh", "Rh", "Rh", "Rh", "Rh", "Rh", "Rh", "Rh", "Rh", "Rh", "Rh", "Zr", "Zr", "Zr", "Zr", "Zr", "Rh", "Rh", "Rh", "Rh", "Rh", "Rh", "Rh", "Rh", "Rh", "Rh", "Rh", "Rh", "Rh", "Rh", "Rh"], "cartesian_positions_angstrom": [[-6.713, 4.431, -14.446], [-6.344, 7.258, -14.48], [-3.482, 6.815, -14.441], [-1.499, 0.793, -14.483], [-3.923, 4.002, -14.465], [-1.124, 3.622, -14.405], [-0.333, 9.232, -14.398], [-3.156, 9.628, -14.444], [-0.645, 6.434, -14.43], [2.09, 6.041, -14.14], [-4.103, 7.558, -12.459], [0.088, 2.042, -12.313], [-7.447, 3.821, -12.432], [-5.217, 5.567, -12.315], [-2.36, 5.288, -12.354], [-2.642, 2.446, -12.339], [0.302, 8.393, -12.405], [-1.461, 10.76, -12.307], [-0.363, 4.337, -12.376], [-1.866, 8.028, -12.101], [1.765, 4.12, -11.828], [-4.039, 9.749, -11.805], [2.362, 7.965, -11.799], [-3.908, 4.012, -11.341], [-1.978, 6.366, -9.923], [-6.076, 6.328, -9.842], [-1.988, 9.67, -9.865], [1.941, 6.067, -9.948], [-1.937, 1.692, -9.809], [-4.007, 6.072, -8.318], [0.018, 9.988, -8.289], [-4.02, 10.012, -8.296], [-0.017, 6.031, -8.304], [0.015, 2.005, -8.223], [-4.008, 4.029, -7.051], [-3.973, 11.999, -6.983], [-0.025, 4.036, -6.981], [-4.022, 8.032, -6.976], [0.012, 8.015, -6.964], [-5.986, 4.01, -5.692], [1.989, 4.017, -5.682], [2.031, 8.018, -5.684], [-2.028, 4.016, -5.694], [-2.006, 8.023, -5.675], [-2.006, 10.03, -4.14], [-6.018, 6.018, -4.14], [2.006, 6.018, -4.14], [-2.006, 2.006, -4.14], [-2.006, 6.018, -4.14], [0.0, 10.03, -2.588], [-4.012, 6.018, -2.588], [-4.012, 10.03, -2.588], [0.0, 2.006, -2.588], [0.0, 6.018, -2.588], [-4.012, 4.012, -1.294], [-4.012, 8.024, -1.294], [0.0, 0.0, -1.294], [0.0, 4.012, -1.294], [0.0, 8.024, -1.294], [-6.018, 4.012, 0.0], [2.006, 4.012, 0.0], [2.006, 8.024, 0.0], [-2.006, 4.012, 0.0], [-2.006, 8.024, 0.0], [-2.006, 10.03, 1.552], [-6.018, 6.018, 1.552], [2.006, 6.018, 1.552], [-2.006, 2.006, 1.552], [-2.006, 6.018, 1.552], [0.0, 10.03, 3.104], [-4.012, 6.018, 3.104], [-4.012, 10.03, 3.104], [0.0, 2.006, 3.104], [0.0, 6.018, 3.104], [-4.012, 4.012, 4.398], [-4.012, 8.024, 4.398], [0.0, 0.0, 4.398], [0.0, 4.012, 4.398], [0.0, 8.024, 4.398], [-6.004, 4.013, 5.735], [1.988, 3.99, 5.703], [2.009, 8.028, 5.71], [-2.016, 3.97, 5.738], [-1.996, 8.08, 5.641], [-1.958, 6.078, 7.141], [2.051, 5.988, 7.225], [-2.003, 10.013, 7.285], [-6.126, 6.016, 7.307], [-1.998, 1.978, 7.337], [-3.994, 6.432, 8.6], [-0.03, 5.839, 8.794], [-3.962, 10.111, 8.935], [-0.031, 9.578, 8.95], [-0.005, 1.843, 9.052], [2.139, 7.934, 9.93], [-3.781, 4.36, 9.973], [-0.754, 7.541, 10.259], [-0.543, 3.95, 10.224], [-3.731, 8.104, 10.311], [-7.066, 3.843, 10.387], [1.932, 5.846, 11.361], [-0.187, 9.898, 11.523], [0.115, 1.904, 11.566], [-2.321, 3.539, 11.974], [-5.356, 4.064, 12.091], [-2.091, 7.963, 12.213], [0.69, 7.64, 12.38], [3.453, 7.221, 12.449], [-4.858, 8.302, 12.465], [0.367, 4.607, 12.445], [-1.657, 5.683, 12.54], [-1.857, 1.354, 12.612], [-5.82, 6.306, 12.531], [-2.544, 10.203, 12.587], [-4.005, 3.822, 14.431], [-3.664, 6.59, 14.561], [-0.85, 6.335, 14.518], [-6.828, 4.304, 14.593], [1.924, 5.87, 14.595], [-6.464, 7.082, 14.559], [-3.287, 9.436, 14.541], [-1.26, 3.439, 14.612], [-0.461, 9.124, 14.647], [2.344, 8.627, 14.674], [-4.431, 11.043, 16.448], [-2.86, 2.269, 16.471], [-5.251, 5.434, 16.434], [0.328, 4.688, 16.45], [-2.076, 7.861, 16.421], [-1.653, 10.696, 16.429], [-0.03, 1.85, 16.426], [-2.461, 5.047, 16.445], [-4.876, 8.241, 16.447], [0.728, 7.476, 16.492], [-6.879, 4.235, 18.382], [-1.246, 3.463, 18.393], [-3.662, 6.666, 18.389], [1.958, 5.848, 18.388], [-0.468, 9.075, 18.401], [-3.257, 9.447, 18.389], [2.349, 8.656, 18.387], [-4.077, 3.868, 18.395], [-6.471, 7.047, 18.382], [-0.849, 6.285, 18.392], [-4.467, 11.055, 20.332], [-2.89, 2.255, 20.312], [-5.27, 5.469, 20.331], [0.385, 4.638, 20.323], [-2.072, 7.883, 20.341], [-1.686, 10.657, 20.341], [-0.07, 1.819, 20.308], [-2.444, 5.085, 20.308], [-4.852, 8.284, 20.341], [0.758, 7.459, 20.344]]}}, {"contact_face": "(100)", "contact_strains_percent": [2.1, 2.1], "area_angstrom2": 64.4, "formula": "Al16In16P36Rh44Zr12", "electron_barrier_eV": 0.87, "hole_barrier_eV": 1.36, "interface_energy_J_per_m2": -0.25, "rough_electron_barriers_at_the_semiconductors_upper_and_lower_faces_from_the_field_in_its_middle_eV": [1.14, 0.61], "depth_of_the_deepest_atom_whose_bonding_differs_from_the_bulks_angstrom": 4.0, "k_mesh": [4, 4, 1], "largest_force_eV_per_angstrom": 0.119, "relaxation_settled": true, "thickest_mixed_layer_angstrom": 2.2, "contact_atoms": 56, "contact_atoms_over_3.6_angstrom_from_the_semiconductors": 29, "structure_from_the_learned_potential": {"lattice_angstrom": [[8.024, 0.0, 0.0], [0.0, 8.024, 0.0], [-0.006, -2.273, 36.494]], "species": ["Rh", "Rh", "Rh", "Rh", "Zr", "Zr", "Zr", "Zr", "Rh", "Rh", "Rh", "Rh", "Rh", "Rh", "Rh", "Rh", "P", "P", "P", "P", "In", "In", "In", "In", "P", "P", "P", "P", "Al", "Al", "Al", "Al", "P", "P", "P", "P", "In", "In", "In", "In", "P", "P", "P", "P", "Al", "Al", "Al", "Al", "P", "P", "P", "P", "In", "In", "In", "In", "P", "P", "P", "P", "Al", "Al", "Al", "Al", "P", "P", "P", "P", "In", "In", "In", "In", "P", "P", "P", "P", "Rh", "Al", "Al", "Al", "Rh", "Al", "P", "P", "Rh", "Rh", "P", "P", "Rh", "Rh", "Rh", "Rh", "Rh", "Zr", "Zr", "Rh", "Rh", "Zr", "Zr", "Rh", "Rh", "Rh", "Rh", "Rh", "Rh", "Rh", "Rh", "Rh", "Zr", "Zr", "Zr", "Zr", "Rh", "Rh", "Rh", "Rh", "Rh", "Rh", "Rh", "Rh", "Rh", "Rh", "Rh", "Rh"], "cartesian_positions_angstrom": [[1.992, 8.026, -14.645], [6.004, 8.024, -14.646], [6.003, 4.013, -14.646], [1.992, 4.013, -14.646], [3.994, 2.009, -14.613], [8.005, 6.02, -14.612], [3.996, 6.019, -14.613], [8.008, 2.008, -14.612], [3.994, 0.003, -12.638], [8.006, 4.015, -12.637], [8.006, 0.003, -12.637], [3.994, 4.015, -12.637], [6.001, 2.009, -12.609], [1.989, 6.02, -12.609], [1.989, 2.009, -12.608], [6.001, 6.02, -12.608], [5.998, 8.027, -11.548], [1.986, 4.015, -11.548], [1.986, 8.027, -11.548], [5.998, 4.015, -11.548], [6.028, 2.013, -9.824], [2.016, 2.013, -9.824], [6.028, 6.025, -9.824], [2.016, 6.025, -9.824], [4.021, 2.013, -8.293], [0.009, 6.025, -8.293], [0.009, 2.013, -8.293], [4.021, 6.025, -8.293], [4.016, 4.019, -6.994], [8.028, 4.019, -6.994], [4.016, 8.031, -6.995], [8.028, 8.031, -6.995], [6.022, 0.0, -5.707], [6.022, 4.012, -5.707], [2.01, 0.0, -5.707], [2.01, 4.012, -5.706], [6.018, 6.018, -4.14], [6.018, 2.006, -4.14], [2.006, 6.018, -4.14], [2.006, 2.006, -4.14], [0.0, 6.018, -2.588], [0.0, 2.006, -2.588], [4.012, 6.018, -2.588], [4.012, 2.006, -2.588], [0.0, 0.0, -1.294], [8.024, 4.012, -1.294], [4.012, 8.024, -1.294], [4.012, 4.012, -1.294], [6.018, 0.0, 0.0], [6.018, 4.012, 0.0], [2.006, 0.0, 0.0], [2.006, 4.012, 0.0], [6.018, 6.018, 1.552], [6.018, 2.006, 1.552], [2.006, 6.018, 1.552], [2.006, 2.006, 1.552], [0.0, 6.018, 3.104], [0.0, 2.006, 3.104], [4.012, 6.018, 3.104], [4.012, 2.006, 3.104], [0.0, 0.0, 4.398], [8.024, 4.012, 4.398], [4.012, 8.024, 4.398], [4.012, 4.012, 4.398], [6.013, -0.038, 5.686], [6.016, 3.958, 5.682], [2.011, 0.09, 5.706], [2.007, 4.012, 5.703], [6.029, 5.96, 7.218], [2.049, 6.08, 7.203], [6.007, 1.963, 7.265], [1.983, 2.062, 7.357], [0.021, 6.001, 8.683], [4.047, 5.91, 8.742], [7.736, 1.837, 9.195], [4.326, 1.81, 9.345], [2.015, 2.097, 9.973], [0.397, 4.122, 10.122], [3.662, 4.043, 10.268], [7.883, 7.722, 10.415], [6.074, 3.209, 10.431], [4.111, 7.662, 10.443], [2.011, 5.865, 11.064], [6.031, 5.008, 11.915], [4.08, 1.788, 11.968], [2.024, 7.901, 11.975], [6.574, 1.762, 12.08], [0.95, 1.856, 12.113], [6.003, 7.614, 12.11], [2.017, 3.833, 12.198], [0.052, 5.848, 12.243], [3.962, 5.808, 12.273], [1.988, 1.745, 14.165], [4.017, 3.712, 14.177], [3.954, 7.803, 14.181], [6.002, 5.699, 14.183], [1.992, 5.767, 14.178], [7.973, 3.747, 14.197], [0.008, 7.763, 14.208], [5.978, 1.721, 14.226], [1.981, 3.761, 16.056], [1.985, 7.756, 16.098], [5.995, 3.736, 16.089], [5.993, 7.74, 16.092], [8.004, 5.751, 16.074], [8.008, 1.742, 16.078], [3.992, 5.75, 16.078], [3.973, 1.741, 16.123], [8.004, 3.746, 18.022], [7.996, 7.76, 18.023], [3.983, 3.755, 18.022], [3.991, 7.751, 18.024], [1.983, 5.751, 18.018], [1.977, 1.75, 18.02], [5.999, 5.748, 18.013], [6.001, 1.738, 18.016], [1.982, 3.747, 19.942], [1.982, 7.759, 19.938], [5.996, 3.744, 19.937], [5.996, 7.756, 19.943], [8.001, 5.751, 19.936], [8.001, 1.741, 19.936], [3.991, 5.751, 19.938], [3.99, 1.741, 19.935]]}, "structure_relaxed_in_r2scan": {"lattice_angstrom": [[8.024, 0.0, 0.0], [0.0, 8.024, 0.0], [-0.012, -2.28, 36.451]], "species": ["Rh", "Rh", "Rh", "Rh", "Zr", "Zr", "Zr", "Zr", "Rh", "Rh", "Rh", "Rh", "Rh", "Rh", "Rh", "Rh", "P", "P", "P", "P", "In", "In", "In", "In", "P", "P", "P", "P", "Al", "Al", "Al", "Al", "P", "P", "P", "P", "In", "In", "In", "In", "P", "P", "P", "P", "Al", "Al", "Al", "Al", "P", "P", "P", "P", "In", "In", "In", "In", "P", "P", "P", "P", "Al", "Al", "Al", "Al", "P", "P", "P", "P", "In", "In", "In", "In", "P", "P", "P", "P", "Rh", "Al", "Al", "Al", "Rh", "Al", "P", "P", "Rh", "Rh", "P", "P", "Rh", "Rh", "Rh", "Rh", "Rh", "Zr", "Zr", "Rh", "Rh", "Zr", "Zr", "Rh", "Rh", "Rh", "Rh", "Rh", "Rh", "Rh", "Rh", "Rh", "Zr", "Zr", "Zr", "Zr", "Rh", "Rh", "Rh", "Rh", "Rh", "Rh", "Rh", "Rh", "Rh", "Rh", "Rh", "Rh"], "cartesian_positions_angstrom": [[1.988, 8.021, -14.626], [6.006, 8.031, -14.622], [6.001, 4.013, -14.626], [1.996, 4.017, -14.623], [3.997, 2.01, -14.618], [8.005, 6.022, -14.62], [4.002, 6.02, -14.617], [8.011, 2.01, -14.622], [3.999, 0.004, -12.643], [8.01, 4.016, -12.641], [8.01, 0.002, -12.64], [3.997, 4.016, -12.637], [6.008, 2.007, -12.602], [1.99, 6.02, -12.602], [1.992, 2.012, -12.605], [6.009, 6.02, -12.602], [6.002, 8.025, -11.586], [1.99, 4.014, -11.582], [1.993, 8.029, -11.591], [6.004, 4.013, -11.589], [6.025, 2.008, -9.843], [2.012, 2.007, -9.843], [6.022, 6.021, -9.843], [2.01, 6.021, -9.844], [4.017, 2.008, -8.304], [0.004, 6.021, -8.304], [0.005, 2.008, -8.304], [4.015, 6.02, -8.304], [4.014, 4.014, -6.996], [8.026, 4.014, -6.996], [4.014, 8.026, -6.996], [8.025, 8.026, -6.995], [6.019, 0.001, -5.7], [6.02, 4.012, -5.701], [2.008, 0.001, -5.701], [2.008, 4.012, -5.701], [6.018, 6.018, -4.14], [6.018, 2.006, -4.14], [2.006, 6.018, -4.14], [2.006, 2.006, -4.14], [0.0, 6.018, -2.588], [0.0, 2.006, -2.588], [4.012, 6.018, -2.588], [4.012, 2.006, -2.588], [0.0, 0.0, -1.294], [8.024, 4.012, -1.294], [4.012, 8.024, -1.294], [4.012, 4.012, -1.294], [6.018, 0.0, 0.0], [6.018, 4.012, 0.0], [2.006, 0.0, 0.0], [2.006, 4.012, 0.0], [6.018, 6.018, 1.552], [6.018, 2.006, 1.552], [2.006, 6.018, 1.552], [2.006, 2.006, 1.552], [0.0, 6.018, 3.104], [0.0, 2.006, 3.104], [4.012, 6.018, 3.104], [4.012, 2.006, 3.104], [0.0, 0.0, 4.398], [8.024, 4.012, 4.398], [4.012, 8.024, 4.398], [4.012, 4.012, 4.398], [6.008, -0.023, 5.682], [6.014, 3.95, 5.694], [2.011, 0.084, 5.698], [2.006, 4.026, 5.708], [6.026, 5.97, 7.205], [2.054, 6.09, 7.211], [6.031, 1.952, 7.293], [1.977, 2.06, 7.339], [0.018, 6.031, 8.677], [4.049, 5.935, 8.746], [7.756, 1.857, 9.211], [4.339, 1.836, 9.384], [2.02, 2.139, 9.94], [0.438, 4.159, 10.094], [3.698, 4.085, 10.281], [7.867, 7.722, 10.425], [6.119, 3.242, 10.486], [4.125, 7.654, 10.461], [2.013, 5.861, 11.018], [6.002, 5.107, 11.927], [4.104, 1.781, 11.931], [2.027, 7.877, 12.023], [6.683, 1.767, 12.084], [0.986, 1.847, 12.094], [5.994, 7.632, 12.119], [2.053, 3.823, 12.221], [0.076, 5.813, 12.249], [3.92, 5.802, 12.319], [2.005, 1.733, 14.143], [3.994, 3.706, 14.233], [3.968, 7.782, 14.231], [6.005, 5.711, 14.169], [1.974, 5.734, 14.21], [7.994, 3.743, 14.231], [-0.0, 7.729, 14.257], [5.955, 1.707, 14.182], [1.973, 3.734, 16.063], [1.982, 7.76, 16.084], [5.994, 3.721, 16.067], [5.997, 7.757, 16.092], [7.99, 5.737, 16.067], [8.012, 1.736, 16.054], [4.006, 5.748, 16.072], [3.968, 1.736, 16.124], [8.001, 3.73, 18.022], [8.003, 7.761, 18.023], [3.983, 3.753, 18.023], [3.982, 7.742, 18.029], [1.978, 5.747, 18.016], [1.976, 1.738, 18.019], [5.998, 5.744, 18.013], [5.997, 1.738, 18.019], [1.982, 3.744, 19.934], [1.981, 7.755, 19.933], [5.992, 3.742, 19.926], [5.991, 7.75, 19.926], [7.997, 5.744, 19.929], [8.0, 1.737, 19.936], [3.989, 5.746, 19.94], [3.988, 1.737, 19.936]]}}, {"contact_face": "(110)", "contact_strains_percent": [2.1, -3.7], "area_angstrom2": 64.4, "formula": "Al16In16P36Rh40Zr14", "electron_barrier_eV": 1.12, "hole_barrier_eV": 1.12, "interface_energy_J_per_m2": 0.09, "rough_electron_barriers_at_the_semiconductors_upper_and_lower_faces_from_the_field_in_its_middle_eV": [1.22, 1.01], "k_mesh": [6, 2, 1], "largest_force_eV_per_angstrom": 0.068, "relaxation_settled": true, "thickest_mixed_layer_angstrom": 1.7, "contact_atoms": 54, "contact_atoms_over_3.6_angstrom_from_the_semiconductors": 29, "structure_from_the_learned_potential": {"lattice_angstrom": [[4.012, 4.012, 0.0], [-8.024, 8.024, 0.0], [-0.241, 0.083, 36.88]], "species": ["Zr", "Rh", "Zr", "Zr", "Rh", "Rh", "Rh", "Rh", "Rh", "Rh", "Rh", "Rh", "P", "Zr", "Zr", "Rh", "P", "Rh", "P", "Rh", "Rh", "P", "In", "In", "In", "In", "P", "P", "P", "P", "Al", "Al", "Al", "Al", "P", "P", "P", "P", "In", "In", "In", "In", "P", "P", "P", "P", "Al", "Al", "Al", "Al", "P", "P", "P", "P", "In", "In", "In", "In", "P", "P", "P", "P", "Al", "Al", "Al", "Al", "P", "P", "P", "P", "In", "In", "In", "In", "P", "P", "P", "P", "Al", "Al", "Al", "Al", "P", "P", "P", "Rh", "Rh", "Rh", "P", "Zr", "Zr", "Zr", "Rh", "Rh", "Rh", "Rh", "Rh", "Rh", "Rh", "Rh", "Zr", "Rh", "Zr", "Zr", "Rh", "Rh", "Rh", "Rh", "Rh", "Rh", "Zr", "Zr", "Zr", "Rh", "Rh", "Rh", "Rh", "Rh", "Rh", "Rh", "Rh", "Rh"], "cartesian_positions_angstrom": [[-3.638, 7.121, -15.75], [-1.605, 9.154, -15.733], [-0.95, 4.414, -15.614], [-6.287, 9.746, -15.578], [1.028, 6.414, -15.556], [-4.281, 11.742, -15.509], [-0.665, 2.042, -14.168], [-1.329, 6.897, -14.19], [1.372, 4.057, -14.081], [-3.281, 4.743, -14.104], [-5.893, 7.416, -14.02], [-3.82, 9.436, -13.988], [-1.533, 9.164, -13.537], [0.897, 6.318, -12.884], [3.769, 3.895, -12.842], [1.7, 1.796, -12.486], [-2.133, 5.749, -12.388], [-0.92, 3.902, -12.208], [-4.703, 8.31, -12.195], [-4.407, 6.097, -11.884], [-2.439, 8.021, -11.82], [1.293, 3.951, -11.614], [-1.859, 2.412, -10.07], [-6.07, 9.89, -9.866], [-2.008, 9.714, -9.799], [-1.996, 6.458, -9.687], [0.129, 6.06, -8.373], [-4.052, 10.033, -8.31], [-0.04, 1.988, -8.31], [-4.016, 5.985, -8.208], [0.034, 4.037, -7.051], [3.972, 4.012, -6.996], [-4.041, 8.022, -6.966], [0.049, 7.989, -6.952], [-2.001, 8.021, -5.702], [-6.053, 8.025, -5.699], [1.992, 4.011, -5.698], [-1.947, 4.014, -5.7], [-2.006, 6.018, -4.14], [-2.006, 10.03, -4.14], [2.006, 2.006, -4.14], [2.006, 6.018, -4.14], [0.0, 6.018, -2.588], [-4.012, 6.018, -2.588], [-4.012, 10.03, -2.588], [0.0, 2.006, -2.588], [0.0, 8.024, -1.294], [-4.012, 8.024, -1.294], [0.0, 0.0, -1.294], [0.0, 4.012, -1.294], [-2.006, 8.024, 0.0], [-6.018, 8.024, 0.0], [2.006, 4.012, 0.0], [-2.006, 4.012, 0.0], [-2.006, 6.018, 1.552], [-2.006, 10.03, 1.552], [2.006, 2.006, 1.552], [2.006, 6.018, 1.552], [0.0, 6.018, 3.104], [-4.012, 6.018, 3.104], [-4.012, 10.03, 3.104], [0.0, 2.006, 3.104], [0.0, 8.024, 4.398], [-4.012, 8.024, 4.398], [0.0, 0.0, 4.398], [0.0, 4.012, 4.398], [-2.015, 8.013, 5.668], [-6.024, 8.033, 5.721], [2.015, 3.97, 5.694], [-1.999, 4.025, 5.695], [-1.988, 1.984, 7.203], [-2.015, 9.997, 7.222], [-2.015, 6.044, 7.259], [-6.02, 10.031, 7.321], [0.039, 6.117, 8.738], [-4.056, 5.981, 8.804], [-0.043, 2.025, 8.833], [-3.959, 9.937, 8.869], [-0.244, 4.145, 10.054], [-7.97, 7.998, 10.077], [-4.055, 7.913, 10.18], [-3.73, 4.042, 10.218], [1.889, 3.978, 11.136], [-1.72, 7.023, 11.586], [-6.031, 8.046, 11.762], [-1.93, 4.768, 11.812], [-3.857, 7.268, 12.532], [1.408, 2.085, 12.654], [-0.439, 3.463, 12.8], [0.836, 6.322, 12.799], [-1.822, 9.345, 12.882], [3.514, 3.84, 13.067], [-1.503, 6.874, 14.003], [-3.527, 4.822, 14.141], [-4.182, 9.519, 14.191], [-6.161, 7.593, 14.205], [1.101, 4.174, 14.383], [-0.957, 2.069, 14.423], [0.742, 6.54, 15.585], [-1.832, 9.185, 15.557], [-3.83, 7.158, 15.593], [3.52, 3.789, 15.724], [-1.25, 4.54, 15.69], [1.514, 1.827, 15.734], [-6.17, 7.507, 17.041], [-0.873, 2.174, 17.11], [-3.54, 4.838, 17.036], [-4.176, 9.486, 17.046], [1.128, 4.185, 17.098], [-1.54, 6.843, 17.023], [3.481, 3.839, 18.484], [0.808, 6.502, 18.475], [-1.852, 9.185, 18.386], [1.475, 1.838, 18.487], [-1.192, 4.498, 18.486], [-3.864, 7.173, 18.449], [-4.2, 9.536, 19.858], [1.146, 4.149, 19.934], [-1.528, 6.84, 19.851], [-6.223, 7.537, 19.85], [-0.862, 2.147, 19.925], [-3.521, 4.826, 19.856]]}, "structure_relaxed_in_r2scan": {"lattice_angstrom": [[4.012, 4.012, 0.0], [-8.024, 8.024, 0.0], [-0.229, 0.085, 36.871]], "species": ["Zr", "Rh", "Zr", "Zr", "Rh", "Rh", "Rh", "Rh", "Rh", "Rh", "Rh", "Rh", "P", "Zr", "Zr", "Rh", "P", "Rh", "P", "Rh", "Rh", "P", "In", "In", "In", "In", "P", "P", "P", "P", "Al", "Al", "Al", "Al", "P", "P", "P", "P", "In", "In", "In", "In", "P", "P", "P", "P", "Al", "Al", "Al", "Al", "P", "P", "P", "P", "In", "In", "In", "In", "P", "P", "P", "P", "Al", "Al", "Al", "Al", "P", "P", "P", "P", "In", "In", "In", "In", "P", "P", "P", "P", "Al", "Al", "Al", "Al", "P", "P", "P", "Rh", "Rh", "Rh", "P", "Zr", "Zr", "Zr", "Rh", "Rh", "Rh", "Rh", "Rh", "Rh", "Rh", "Rh", "Zr", "Rh", "Zr", "Zr", "Rh", "Rh", "Rh", "Rh", "Rh", "Rh", "Zr", "Zr", "Zr", "Rh", "Rh", "Rh", "Rh", "Rh", "Rh", "Rh", "Rh", "Rh"], "cartesian_positions_angstrom": [[-3.645, 7.118, -15.743], [-1.616, 9.149, -15.754], [-0.953, 4.415, -15.644], [-6.3, 9.74, -15.598], [1.022, 6.403, -15.561], [-4.287, 11.73, -15.542], [-0.651, 2.062, -14.14], [-1.341, 6.892, -14.159], [1.35, 4.029, -14.081], [-3.304, 4.747, -14.106], [-5.901, 7.412, -14.023], [-3.824, 9.403, -13.983], [-1.545, 9.151, -13.55], [0.907, 6.301, -12.901], [3.775, 3.878, -12.891], [1.711, 1.785, -12.502], [-2.193, 5.764, -12.393], [-0.984, 3.94, -12.213], [-4.731, 8.279, -12.192], [-4.438, 6.083, -11.886], [-2.476, 8.022, -11.82], [1.263, 3.927, -11.648], [-1.856, 2.464, -10.064], [-6.05, 9.878, -9.87], [-1.96, 9.684, -9.769], [-2.012, 6.413, -9.698], [0.131, 6.067, -8.386], [-4.03, 10.036, -8.318], [-0.031, 1.999, -8.324], [-3.999, 5.99, -8.155], [0.044, 4.044, -7.056], [3.977, 4.018, -7.006], [-4.032, 8.03, -6.952], [0.058, 7.986, -6.941], [-1.993, 8.023, -5.693], [-6.054, 8.03, -5.697], [2.0, 4.014, -5.698], [-1.937, 4.011, -5.693], [-2.006, 6.018, -4.14], [-2.006, 10.03, -4.14], [2.006, 2.006, -4.14], [2.006, 6.018, -4.14], [0.0, 6.018, -2.588], [-4.012, 6.018, -2.588], [-4.012, 10.03, -2.588], [0.0, 2.006, -2.588], [0.0, 8.024, -1.294], [-4.012, 8.024, -1.294], [0.0, 0.0, -1.294], [0.0, 4.012, -1.294], [-2.006, 8.024, 0.0], [-6.018, 8.024, 0.0], [2.006, 4.012, 0.0], [-2.006, 4.012, 0.0], [-2.006, 6.018, 1.552], [-2.006, 10.03, 1.552], [2.006, 2.006, 1.552], [2.006, 6.018, 1.552], [0.0, 6.018, 3.104], [-4.012, 6.018, 3.104], [-4.012, 10.03, 3.104], [0.0, 2.006, 3.104], [0.0, 8.024, 4.398], [-4.012, 8.024, 4.398], [0.0, 0.0, 4.398], [0.0, 4.012, 4.398], [-2.013, 8.012, 5.673], [-6.022, 8.028, 5.723], [2.015, 3.971, 5.69], [-2.0, 4.029, 5.698], [-1.993, 1.979, 7.2], [-2.004, 9.992, 7.231], [-2.008, 6.045, 7.267], [-6.014, 10.03, 7.312], [0.041, 6.108, 8.751], [-4.042, 5.981, 8.828], [-0.038, 2.042, 8.817], [-3.958, 9.935, 8.869], [-0.236, 4.138, 10.08], [-7.997, 8.008, 10.019], [-4.09, 7.92, 10.181], [-3.738, 4.034, 10.216], [1.903, 3.982, 11.114], [-1.746, 7.042, 11.556], [-6.071, 8.013, 11.711], [-1.922, 4.753, 11.855], [-3.877, 7.342, 12.56], [1.406, 2.055, 12.685], [-0.433, 3.449, 12.823], [0.84, 6.343, 12.791], [-1.837, 9.358, 12.885], [3.514, 3.835, 13.045], [-1.524, 6.88, 13.963], [-3.521, 4.864, 14.113], [-4.192, 9.534, 14.182], [-6.14, 7.623, 14.196], [1.095, 4.173, 14.369], [-0.939, 2.051, 14.425], [0.73, 6.567, 15.541], [-1.837, 9.194, 15.574], [-3.824, 7.161, 15.608], [3.522, 3.786, 15.731], [-1.246, 4.559, 15.678], [1.511, 1.836, 15.714], [-6.179, 7.516, 17.05], [-0.867, 2.186, 17.09], [-3.536, 4.835, 17.036], [-4.18, 9.496, 17.047], [1.139, 4.194, 17.096], [-1.524, 6.851, 17.027], [3.475, 3.845, 18.477], [0.815, 6.506, 18.458], [-1.846, 9.183, 18.376], [1.471, 1.84, 18.478], [-1.189, 4.504, 18.466], [-3.856, 7.173, 18.419], [-4.196, 9.534, 19.845], [1.146, 4.155, 19.914], [-1.52, 6.848, 19.849], [-6.216, 7.522, 19.828], [-0.866, 2.145, 19.908], [-3.52, 4.833, 19.859]]}}], "notes_on_the_results": {"notes": ["in cells 1, 2 and 3 the two interfaces together are rich in the semiconductor's anions, as the search could choose among a face's endings and add atoms; a real contact with fewer to draw on could have another barrier", "in all of its cells the two crystals have mixed, so the interface isn't abrupt: the barrier there is that of the mixed layer found, and not of the contact's own crystal and face, and the interface energy includes the heat of that reaction, as far as this thin cell and short search let it go", "the search could add or remove atoms at the chemical potentials given, as if from a reservoir, and the interface energy includes what that gained; had the two crystals been their only source, with pure elements left over or the alloy's proportions shifted, the same cells would give 0.25 J/m², or less if those elements reacted in turn", "along (001) this ordered alloy is a stack of pure planes, and the search tried only three of each face's four endings, so which parent compound's layer meets the contact, and a surplus of up to a plane, may come from that limit or from only a slight preference"]}, "run_times": ["structure search with the learned potential PET-MAD, 3 runs (122 to 154 atoms): 679 to 1,002 s each on 16 vCPUs (AMD EPYC).", "r²SCAN relaxation in our DFT code, 3 runs (122 to 154 atoms): 83 to 410 s each on 16 vCPUs (AMD EPYC).", "r²SCAN single point in our DFT code (154 atoms): 1,298 s on 16 vCPUs (AMD EPYC).", "r²SCAN single point in our DFT code, 2 runs (122 to 124 atoms): 88 to 216 s each on 16 vCPUs (AMD EPYC)."]}